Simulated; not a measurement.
{"formula": "BaPtSn3", "space_group": "I4mm", "property": "Mössbauer parameters", "of": {"nucleus": "119Sn"}, "method": {"name": "r²SCAN", "program": "dft", "known_error": "In our tests its isomer shifts missed 27 measured ones by 0.12 mm/s on average, and its splittings were typically a quarter off, and too large for tin(II)."}, "notes": ["The parameters are for atoms at rest. The splitting has the sign of eQVzz, for the excited nucleus's tabulated quadrupole moment Q of −132 mb (Stone, IAEA, INDC(NDS)-0833, 2021). A site's number counts its element's sites in the structure's order.", "The isomer shift is against CaSnO₃ or SnO₂, from the density at the nucleus by a straight line that is fitted to measured shifts. How well it ranks similar crystals hasn't been tested.", "Spin–orbit coupling is left out, which can move the gradients at and beside Pt and Sn. In our tests it moved some heavy elements' by next to nothing, and Bi's in Bi₂Se₃ by over half."], "structure": {"cell": {"a": 4.929, "c": 11.177}, "sites": [["Ba", "2a", 0, 0, 0], ["Pt", "2a", 0, 0, 0.3472], ["Sn", "2a", 0, 0, 0.584], ["Sn", "4b", 0, 0.5, 0.2484]], "relaxed_in": "r²SCAN", "starting_structure": "a calculated one from the Materials Project"}, "values": {"sites": {"Sn1": {"isomer_shift_mm_per_s": 2.11, "quadrupole_splitting_mm_per_s": 0.82, "Vzz_1e21_V_per_m2": -9.95, "asymmetry": 0, "Vzz_axis": "along c (towards a neighbouring Pt)"}, "Sn2": {"isomer_shift_mm_per_s": 2.17, "quadrupole_splitting_mm_per_s": -1.53, "Vzz_1e21_V_per_m2": 18.5, "asymmetry": 0.05, "Vzz_axis": "at right angles to c"}}, "mean_isomer_shift_mm_per_s": 2.15}, "ground_state": {"method": "r²SCAN", "program": "dft", "energy_above_hull_meV_per_atom": 0, "magnetic_order": "none"}, "notes_on_the_results": {"notes": ["By Löwdin's projections, Sn1's valence shell holds 1.42 s and 2.68 p electrons, of which the p orbital along the axis of Vzz holds 0.97 electrons, and the two across it 0.86 each on average; Sn2's valence shell holds 1.47 s and 2.57 p electrons, of which the p orbital along the axis of Vzz holds 0.72 electrons, and the two across it 0.93 each on average. These counts move charge from anions to cations, so they compare only between sites with like neighbours, and to about 0.03 electron. They can explain a change of tens of percent in a gradient, but no smaller one. In a few test crystals an s electron was worth about +3.6 mm/s of shift, and a p electron −0.4."]}, "run_times": {"this_property": ["r²SCAN single point with electric field gradients (5 atoms, 3,200 k-points): 10 s on 16 vCPUs (AMD EPYC).", "r²SCAN single point with electric field gradients (5 atoms, 1,600 k-points): 37 s on 4 vCPUs (Intel Xeon).", "r²SCAN single point (5 atoms, 600 k-points): 14 s on 4 vCPUs (AMD EPYC).", "Together these used 6.1 vCPU-minutes."]}}